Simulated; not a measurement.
{"formula": "KNd(SO4)2·H2O", "space_group": "P2_1/c", "property": "point defect", "of": {"defect": "O vacancy", "site_is_one_of": [["O", "4e", 0.0483, 0.746, 0.0688], ["O", "4e", 0.0668, 0.7112, 0.3122], ["O", "4e", 0.0994, 0.049, 0.3868], ["O", "4e", 0.1743, 0.5211, 0.2113], ["O", "4e", 0.3027, 0.5412, 0.5278], ["O", "4e", 0.3329, 0.6082, 0.8333], ["O", "4e", 0.4036, 0.0831, 0.6128], ["O", "4e", 0.4671, 0.6742, 0.2983], ["O", "4e", 0.4755, 0.2634, 0.9555]]}, "method": {"name": "HSE06 supercell at one k-point, with the atoms held where r²SCAN left them after a search in PBEsol, and corrected for its size", "program": "VASP 6.6.1, with our DFT code for the band gap and the permittivities, and pydefect 0.10.1 for the correction", "known_error": "Seven anion vacancies' levels were 0.5 eV from measured ones on average."}, "notes": ["Only the nearest neighbours are listed, so longer bonds may be left out.", "The remaining notes are on the crystal's structure and ground state.", "Nd is calculated as trivalent, with its 4f electrons held in the core, so their moment and levels are left out. Its PAW file is pslibrary's, regenerated with an added f projector that was set by agreement with VASP.", "The gap in r²SCAN is usually too narrow, but the 4f levels that are left out, above all Pr's and Tb's, can really lie inside a wide gap, and make the real one narrower still."], "caution": "Some of these results are doubtful; see the notes after them.", "values": {"host_band_gap_eV": 7.53, "stable_charges": [0, -2], "transition_levels": [{"charges": "0/-2", "above_valence_band_eV": 5.63, "below_conduction_band_eV": 1.9}]}, "structure": {"cell": {"a": 10.061, "b": 8.497, "c": 10.285, "beta": 118.18}, "sites": [["K", "4e", 0.2149, 0.1845, 0.1907], ["Nd", "4e", 0.2653, 0.6602, 0.0363], ["H", "4e", 0.2734, 0.5147, 0.4254], ["H", "4e", 0.4015, 0.4937, 0.5868], ["S", "4e", 0.0467, 0.6313, 0.1771], ["S", "4e", 0.4822, 0.687, 0.8923], ["O", "4e", 0.0483, 0.746, 0.0688], ["O", "4e", 0.0668, 0.7112, 0.3122], ["O", "4e", 0.0994, 0.049, 0.3868], ["O", "4e", 0.1743, 0.5211, 0.2113], ["O", "4e", 0.3027, 0.5412, 0.5278], ["O", "4e", 0.3329, 0.6082, 0.8333], ["O", "4e", 0.4036, 0.0831, 0.6128], ["O", "4e", 0.4671, 0.6742, 0.2983], ["O", "4e", 0.4755, 0.2634, 0.9555]], "relaxed_in": "r²SCAN", "starting_structure": "a calculated one from the Materials Project"}, "ground_state": {"method": "r²SCAN", "program": "our DFT code", "energy_above_hull_meV_per_atom": 2, "magnetic_order_without_4f_moments": "none"}, "notes_on_the_results": {"notes": ["Charges from +2 to −2 were calculated, in a supercell of 120 atoms whose images lie 10.5 Å apart. There, at one mean-value k-point, away from Γ, VASP relaxed 14 defect structures with PBEsol, and then, with r²SCAN, the best at each charge that the defect held. A relaxation stops, often at its first step in the second functional, once it is predicted to gain under 4 meV more in the first or 8 meV in the second, and that gain is counted. One that runs out of steps may have up to 50 meV left. The size correction (after Kumagai and Oba) uses a static permittivity of 6.6 to 8.0 by axis. Of the nine sites that O has, only three were calculated.", "VASP then ran HSE06 on three of the defect's structures and on the perfect cell, with the atoms held. Those are the states that were stable in r²SCAN or might become so, and the hybrid hasn't tested any other charge. The valence-band top is the perfect cell's highest level, moved by r²SCAN's step from its k-point to the true top, and the gap of 7.5 eV is HSE06's by our DFT code. The 4f electrons of Nd are held in the core, so any band edge, level or trapping that they would bring is left out.", "As the Fermi level rises through the gap, the defect's charge goes from 0 to −2. (0/−2) lies 5.63 eV above the valence-band top and 1.90 eV below the conduction-band bottom. It takes more than one electron at once (negative U), and there the charge −1 lies 1.58 eV higher. No positive state was found to be stable in the gap.", "Counting from the valence-band top, the study from r²SCAN's energies, in the same gap, has (0/−2) at 5.52 eV.", "At a charge of 0, its 2 nearest H (at first 0.98 Å away) move by 0.4 to 0.6 Å inwards. At a charge of −2, one O atom nearby moves 1.3 Å, and then has 1 H at 1.00 Å, while 2 other O atoms move 0.7 to 1.0 Å.", "At a charge of −2, HSE06 leaves a force of 0.9 eV/Å, net of any in the perfect cell, on an atom, so that state might gain up to some tenths of an eV by relaxing.", "It didn't settle on every site, so a lower one may have been missed.", "HSE06 often makes so wide a gap too narrow, by a few tenths of an eV or, in the widest, by over 2 eV, so levels may lie further from one edge or both than is given, and one just inside the true gap may be missed."]}, "run_times": {"this_property": ["Our DFT code, r²SCAN single point (60 atoms, 16 k-points): 17 s on 16 vCPUs (Intel Xeon).", "Our DFT code, HSE06 single point (60 atoms, 8 k-points): 2.2 min on 32 vCPUs (AMD EPYC).", "Our DFT code, r²SCAN single point with band energies (60 atoms, 36 k-points, bands at 4 k-points): 14 s on 16 vCPUs (AMD EPYC).", "Our DFT code, r²SCAN DFPT Γ-point phonons, permittivity and Born charges with their ground state (60 atoms, 16 k-points): 63 min on 16 vCPUs (AMD EPYC).", "pydefect, finite-size charge corrections, 15 runs: 2 to 3 s each on 4 vCPUs (AMD EPYC), summing to 34 s.", "Its runs, timed or not, include those on the perfect crystal, and the semilocal search for the defect's structures."]}}